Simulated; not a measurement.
{"formula": "CuSeO4", "space_group": "P2_1/m", "property": "electronic permittivity and Born charges", "method": {"name": "HSE06 perturbation theory, with the ions held, on the structure from r²SCAN, in its magnetic order", "program": "dft", "known_error": "In our tests of HSE06 on 15 magnetic insulators, beside four in which it gave no value or didn't finish, the electronic permittivity was typically 6% from the measured one, and no crystal's mean error was much over 10%, except in two compounds of Eu, whose values were 20 and 51% too high."}, "notes": ["The indices and the reflectance, at normal incidence, hold well below the gap and above the vibrations, and the polarisability is by Clausius and Mossotti's relation. A single permittivity is a mean over directions, and the single index and the reflectance follow from the mean electronic permittivity. The principal indices are listed lowest first, and the birefringence is their spread.", "Tensors have x along a and y in the plane of a and b, and a Born tensor is that of the atom at its site's listed position, with a row for each direction of the field. An element's sites are numbered in the structure's order.", "The structure's stability wasn't tested in HSE06.", "The remaining notes are on the crystal's structure and ground state.", "r²SCAN binds monovalent Cu in oxides too weakly against divalent Cu and the metal, by about 0.1 eV for each Cu atom in our test against measurement. So it makes Cu₂O unstable against CuO and Cu, though the real one is stable.", "r²SCAN can choose the wrong magnetic order, or give one to a crystal that really has none."], "caution": "Some of these results are doubtful; see the notes after them.", "values": {"electronic_permittivity": 3.4, "refractive_index": 1.84, "principal_refractive_indices": [1.822, 1.831, 1.875], "birefringence": 0.053, "reflectance_below_the_gap": 0.088, "electronic_polarisability_Å3_per_formula_unit": 7.76, "electronic_permittivity_tensor": [[3.5, 0, -0.04], [0, 3.32, 0], [-0.04, 0, 3.37]], "born_charges_e": [{"site": "Cu", "mean": 2.36, "tensor": [[2.47, -0.55, -0.2], [0.29, 2.25, -0.57], [-0.09, 0, 2.35]]}, {"site": "Se", "mean": 3.75, "tensor": [[4.06, 0, 0.24], [0, 3.4, 0], [0.04, 0, 3.78]]}, {"site": "O1", "mean": -1.51, "tensor": [[-0.98, 0, -0.1], [0, -1.21, 0], [-0.03, 0, -2.33]]}, {"site": "O2", "mean": -1.71, "tensor": [[-2.27, 0, -0.86], [0, -1.48, 0], [-0.83, 0, -1.39]]}, {"site": "O3", "mean": -1.44, "tensor": [[-1.64, -0.54, 0.46], [-0.61, -1.48, 0.41], [0.45, 0.29, -1.21]]}]}, "structure": {"cell": {"a": 4.706, "b": 6.535, "c": 5.088, "beta": 110.8}, "sites": [["Cu", "2a", 0, 0, 0], ["Se", "2e", 0.3611, 0.25, 0.6696], ["O", "2e", 0.2841, 0.25, 0.331], ["O", "2e", 0.7467, 0.25, 0.8303], ["O", "4f", 0.2374, 0.0383, 0.7662]], "relaxed_in": "r²SCAN", "starting_structure": "a calculated one from the Materials Project"}, "ground_state": {"method": "r²SCAN", "program": "dft", "energy_above_hull_meV_per_atom": 13, "magnetic_order": "antiferromagnetic"}, "notes_on_the_results": {"notes": ["Where the gap without exact exchange is narrow or closed, as it is here, HSE06's electronic permittivity can be far off.", "The remaining notes are on the crystal's structure and ground state.", "The crystal's relaxation began in space group Cmcm with 12 atoms in the primitive cell, and didn't keep that symmetry.", "The crystal lies 13 meV per atom above another structure of this formula, one from the Materials Project in space group Pnma.", "Without a U, the gap in r²SCAN of a compound with moments on an open d shell can be several times too narrow."]}, "run_times": {"this_property": ["HSE06 single point (24 atoms, 30 k-points, spin-polarised): 49 s on 16 vCPUs (AMD EPYC).", "HSE06 DFPT permittivity and Born charges with their ground state (24 atoms, 30 k-points, spin-polarised): 18 min on 32 vCPUs (AMD EPYC).", "Together these used 9.8 vCPU-hours."]}}